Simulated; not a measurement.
{"formula": "WSe2", "space_group": "P6_3/mmc", "property": "a dopant's or impurity's charge states, levels and formation energy", "of": {"defect": "In on W's site"}, "series": ["Guests on W's site in WSe2 (P6_3/mmc)", "In on W's site in different crystals"], "results": {"r²SCAN+rVV10": {"method": {"name": "r²SCAN+rVV10 supercell at one k-point, searched from several starting structures in PBEsol, corrected for its size, and set against HSE06's band edges, with the energies of the states that are stable or nearly so from a larger supercell of 114 atoms at four k-points", "program": "VASP 6.6.1 for the supercells and the alignment of the band edges, and our DFT code for the host's permittivities, gap in HSE06 and competing phases, with our own scripts for the search, the relaxations and the size correction", "known_error": "As it's run here, 23 levels of single acceptors were 0.20 eV from measured ones on average, or 48% of their mean depth, and mostly too deep. It gave no value for 1 more, which may be the harder ones. The tests of the method as it's run here weren't blind: the calculation, and our rules for which values count, were refined after results on those cases had been seen, though nothing was fitted to them. With earlier builds and no larger supercell, a blind test missed our pass mark on 15 acceptors, whose depths were 0.20 eV from measured ones on average (75% of the mean depth), and mostly too large. Formation energies were checked only for 8 interstitial 3d metals in Si, and were 0.43 eV (16%) from measured ones on average, and mostly too low.", "formation_energies": "They are VASP's, all lowered by 0.01 eV, which is our DFT code's difference from it on single points at a charge of −1, each with its own elements. That is because VASP's PAW files here are lighter."}, "values": {"host_band_gap_in_HSE06_eV": 1.5, "stable_charges": [0, -1, -2, -3], "transition_levels": [{"charges": "0/-1", "above_valence_band_eV": 0.61, "below_conduction_band_eV": 0.89}, {"charges": "-1/-2", "above_valence_band_eV": 1.0, "below_conduction_band_eV": 0.5}, {"charges": "-2/-3", "above_valence_band_eV": 1.36, "below_conduction_band_eV": 0.15}], "formation_energy_with_fermi_level_at_valence_band_top_eV": {"+1": 3.74, "0": 3.68, "-1": 4.29, "-2": 5.29, "-3": 6.65}, "formation_energy_with_fermi_level_in_mid_gap_eV": 3.54, "growth_for_these_energies": {"favours_the_defect": "most", "chemical_potentials_from_elements_at_0_K_eV": {"In": -1.68, "W": -1.83}, "in_equilibrium_with": ["elemental Se", "solid In₂Se₃ from the Materials Project"]}, "unpaired_electrons": {"0": 1, "-1": null, "-2": 1, "-3": 0}, "capture_of_a_carrier": {"check_of_the_relaxation_energy": {"method": "r²SCAN+rVV10 in VASP, on its own structures, corrected for each cell's size", "in_the_first_supercell_at_one_k_point_eV": 0.07, "in_114_atoms_with_four_k_points_eV": 0.02}, "charge_before": 0, "captures": "electron", "zero_phonon_line_eV": 0.89, "relaxation_energy_eV": 0.07, "mean_phonon_energy_meV": null, "huang_rhys_factor": null, "classical_barrier_to_nonradiative_capture_eV": null, "emission_peak_if_radiative_eV": 0.82, "emission_width_at_300_K_eV": 0.15}}, "bader_charges": {"method": "Bader's partition of r²SCAN+rVV10's density in our DFT code, on VASP's structures and spins, in units of e. They are usually much smaller than formal charges.", "by_the_cell's_charge": {"0": {"guest": 1.18, "atom_that_it_replaces": 1.18, "nearest_neighbours": [{"element": "Se", "count": 6, "mean_charge": -0.63, "in_the_perfect_crystal": -0.59}]}, "−1": {"guest": 1.2, "atom_that_it_replaces": 1.18, "nearest_neighbours": [{"element": "Se", "count": 6, "mean_charge": -0.67, "in_the_perfect_crystal": -0.59}]}, "−2": {"guest": 1.21, "atom_that_it_replaces": 1.18, "nearest_neighbours": [{"element": "Se", "count": 6, "mean_charge": -0.7, "in_the_perfect_crystal": -0.59}]}, "−3": {"guest": 1.22, "atom_that_it_replaces": 1.18, "nearest_neighbours": [{"element": "Se", "count": 6, "mean_charge": -0.73, "in_the_perfect_crystal": -0.59}]}}}, "second_code": {"method": "Our DFT code repeated the stable states in r²SCAN+rVV10 as single points on VASP's structures and spins, with its own PAW files and its own energies of the elements. It then searched each for a lower electronic state, with the spin free and the atoms held. The structures, the band edges, any change in a larger supercell and any hydrogen-like estimate are taken from the first calculation, so those aren't checked.", "levels_above_valence_band": {"(0/−1)": {"VASP_eV": 0.61, "dft_eV": 0.61, "difference_as_percent_of_the_gap": 0.1}, "(−1/−2)": {"VASP_eV": 1.0, "dft_eV": 1.01, "difference_as_percent_of_the_gap": 0.6}, "(−2/−3)": {"VASP_eV": 1.36, "dft_eV": 1.36, "difference_as_percent_of_the_gap": 0.5}}, "formation_energy_from_the_elements_in_mid_gap": {"VASP_eV": 3.71, "dft_eV": 3.7, "difference_as_percent": -0.3}, "search_by_charge": {"0": "It found no state more than 0.05 eV lower.", "−1": "It found no state more than 0.05 eV lower.", "−2": "It found no state more than 0.05 eV lower.", "−3": "It found no state more than 0.05 eV lower."}}, "g0w0": {"method": "Our DFT code ran G₀W₀ from r²SCAN, without spin–orbit coupling, on the host's own cell, with a k-mesh of 5×5×2, and on the defect's closed shells, with the supercell's 54 sites and one k-point. A closed shell's quasiparticle gives the level with the atoms held, and our own code corrects that for the cell's size, taking its charge as a point. It also adds the change that treating the layers as dielectric slabs makes to r²SCAN+rVV10's level in that cell. VASP's energy of the relaxation that follows is added where an electron leaves, and subtracted where one arrives. A level that takes several electrons at once is the mean of its steps. These levels weren't converged in the cell's size or checked against measurements, and a d or f level can depend strongly on the functional from which G₀W₀ starts.", "host's_gap_eV": 1.48, "levels": {"(−2/−3)": {"r²SCAN+rVV10's_level_as_percent_of_HSE06's_gap": 90, "doubt": "Our DFT code warned of this quasiparticle, or it mixes several of r²SCAN's orbitals.", "G₀W₀'s_level_above_its_valence_band_eV": 1.54, "as_percent_of_its_gap": 104, "steps": [{"from_charge": -3, "to_charge": -2, "G₀W₀'s_level_with_the_atoms_held_eV": 1.65, "r²SCAN+rVV10's_relaxation_energy_eV": 0.06, "change_in_a_larger_supercell_eV": -0.17}]}}}}, "HSE06": {"method": {"name": "HSE06 supercell at one k-point, with the atoms relaxed from where r²SCAN+rVV10 left them after a search in PBEsol, and corrected for its size, with r²SCAN+rVV10's changes of energy in a larger supercell of 114 atoms at four k-points", "program": "Our DFT code, after the semilocal runs in VASP 6.6.1, with our own scripts for the search, the relaxations and the size correction", "known_error": "As it's run here, 22 levels of single acceptors were 0.12 eV from measured ones on average, or 29% of their mean depth. It gave no value for 2 more, which may be the harder ones. The tests of the method as it's run here weren't blind: the calculation, and our rules for which values count, were refined after results on those cases had been seen, though nothing was fitted to them."}, "values": {"host_band_gap_eV": 1.51, "stable_charges": [0, -1, -2, -3], "transition_levels": [{"charges": "0/-1", "above_valence_band_eV": 0.55, "below_conduction_band_eV": 0.96}, {"charges": "-1/-2", "above_valence_band_eV": 0.96, "below_conduction_band_eV": 0.55}, {"charges": "-2/-3", "above_valence_band_eV": 1.33, "below_conduction_band_eV": 0.18}], "capture_of_a_carrier": {"check_of_the_relaxation_energy": {"method": "r²SCAN+rVV10 in VASP, on its own structures, corrected for each cell's size", "in_the_first_supercell_at_one_k_point_eV": 0.07, "in_114_atoms_with_four_k_points_eV": 0.02}, "charge_before": 0, "captures": "electron", "zero_phonon_line_eV": 0.96, "relaxation_energy_eV": 0.08, "mean_phonon_energy_meV": 17, "huang_rhys_factor": 4.7, "classical_barrier_to_nonradiative_capture_eV": 2.33, "emission_peak_if_radiative_eV": 0.88, "emission_width_at_300_K_eV": 0.16}}}, "DD-RSH-CAM": {"method": {"name": "DD-RSH-CAM supercell at one k-point, with the atoms relaxed from where r²SCAN+rVV10 left them after a search in PBEsol, and corrected for its size, with r²SCAN+rVV10's changes of energy in a larger supercell of 114 atoms at four k-points", "program": "Our DFT code, after the semilocal runs in VASP 6.6.1, with our own scripts for the search, the relaxations and the size correction", "known_error": "As it's run here, 20 levels of single acceptors were 0.53 eV from measured ones on average, or 122% of their mean depth, and mostly too deep. We count that as a miss. It gave no value for 4 more, which may be the harder ones. The tests of the method as it's run here weren't blind: the calculation, and our rules for which values count, were refined after results on those cases had been seen, though nothing was fitted to them."}, "values": {"host_band_gap_eV": 1.51, "stable_charges": [0, -1, -2, -3], "transition_levels": [{"charges": "0/-1", "above_valence_band_eV": 0.57, "below_conduction_band_eV": 0.94}, {"charges": "-1/-2", "above_valence_band_eV": 0.98, "below_conduction_band_eV": 0.53}, {"charges": "-2/-3", "above_valence_band_eV": 1.34, "below_conduction_band_eV": 0.17}], "capture_of_a_carrier": {"check_of_the_relaxation_energy": {"method": "r²SCAN+rVV10 in VASP, on its own structures, corrected for each cell's size", "in_the_first_supercell_at_one_k_point_eV": 0.07, "in_114_atoms_with_four_k_points_eV": 0.02}, "charge_before": 0, "captures": "electron", "zero_phonon_line_eV": 0.94, "relaxation_energy_eV": 0.08, "mean_phonon_energy_meV": null, "huang_rhys_factor": null, "classical_barrier_to_nonradiative_capture_eV": null, "emission_peak_if_radiative_eV": 0.85, "emission_width_at_300_K_eV": 0.15}}}}, "agreement": "The functionals r²SCAN+rVV10, HSE06 and DD-RSH-CAM agree that this defect can turn negative (an acceptor level), and that it is stable at a charge of 0, −1, −2 and −3. A level counts here however deep it is, and needn't dope the crystal. Of the levels that can be compared, (0/−1) differs most: r²SCAN+rVV10, HSE06 and DD-RSH-CAM put it 41%, 36% and 38% of the way up their gaps, and differ by 5% of the gap. These results aren't independent: the hybrids start from r²SCAN+rVV10's structures and spins, or from each other's, and try no other charge, and r²SCAN+rVV10 takes HSE06's band edges.", "formation_energy_from_the_elements_in_mid_gap": {"about": "The guest comes from its element at 0 K, and any atom that it replaces returns to its own, so no compound limits their chemical potentials. The Fermi level is in the middle of HSE06's gap, and each method has its own lowest charge there. The elements have r²SCAN's structures and magnetic orders in each method, but for weak moments and moves worth under 0.05 eV, and any change that r²SCAN found in a larger supercell is added in each. Unless it's noted otherwise, the r²SCAN and rev-vdW-DF2 values are VASP's, shifted by our DFT code's difference from it on single points in r²SCAN. The HSE06 value comes from the same code and supercells as its levels, with no dispersion forces. The rev-vdW-DF2 value comes from single points in VASP on r²SCAN's structures and spins, at each charge within 0.5 eV of the lowest in r²SCAN. HSE06's and rev-vdW-DF2's formation energies haven't been checked against measurements. HSE06's value rests on elemental W, and a hybrid is poorly suited to a metal with partly filled d bands.", "r²SCAN+rVV10": {"program": "VASP, shifted towards our DFT code", "charge": -1, "energy_eV": 3.7}, "HSE06": {"program": "our DFT code", "charge": -1, "energy_eV": 4.04, "by_charge_with_fermi_level_at_valence_band_top_eV": {"0": 4.24, "−1": 4.79, "−2": 5.75, "−3": 7.08}}, "rev-vdW-DF2": {"program": "VASP, shifted towards our DFT code", "charge": -1, "energy_eV": 3.86}, "agreement": {"on_the_sign": "they agree", "spread_eV": 0.34, "spread_as_percent_of_the_mean_size": 9}}, "explaining_quantities": {"about": "These are for the first supercell, and the charges that came out stable, except those whose energy is only an estimate. Each functional relaxes from the last one's structure, and stops once it's predicted to gain under 8 meV more (16 in r²SCAN, after its first step), so distances may be a few hundredths of an Å off its own minimum, or still the last one's. One k-point can split bonds that should be equal, by as much as 6% for a soft centre in a narrow gap, and so a splitting of that size doesn't show a real distortion. A guest's move off its site may be false too. Orbitals are Kohn–Sham ones at the supercell's one k-point, which misses the band edges, and count from that functional's own valence-band top with no correction for the cell's charge, so they aren't transition levels. The nearest atoms needn't all be bonded.", "host_band_edges_on_r²SCAN+rVV10's_structure_with_the_mean_potentials_aligned": {"r²SCAN+rVV10": {"valence_band_top_eV": 0.0, "conduction_band_bottom_eV": 1.12}, "HSE06": {"valence_band_top_eV": -0.2, "conduction_band_bottom_eV": 1.3}}, "host_static_permittivity_in_r²SCAN_principal_values": [6.3, 14.6, 14.6], "r²SCAN+rVV10": {"moments_and_shares": "within VASP's atomic spheres", "nearest_atoms_of_the_replaced_atom_Å": {"Se": [2.52, 2.52, 2.53, 2.53, 2.53, 2.53]}, "by_charge": {"0": {"nearest_atoms_Å": {"Se": [2.65, 2.65, 2.66, 2.66, 2.69, 2.69]}, "guest_off_its_site_Å": 0.1, "largest_move_of_a_host_atom_Å": 0.19, "the_cell's_moment_μB": 1, "moment_on_the_guest_μB": 0.0, "highest_filled_orbital": {"eV": -0.02, "percent_on_the_guest": 1}, "lowest_empty_orbital": {"eV": 0.34, "percent_on_the_guest": 1}}, "-1": {"is_settled": false, "nearest_atoms_Å": {"Se": [2.65, 2.65, 2.65, 2.65, 2.67, 2.67]}, "guest_off_its_site_Å": 0.07, "largest_move_of_a_host_atom_Å": 0.17, "the_cell's_moment_μB": 2, "moment_on_the_guest_μB": 0.01, "highest_filled_orbital": {"eV": 0.38, "percent_on_the_guest": 1}, "lowest_empty_orbital": {"eV": 0.74, "percent_on_the_guest": 1}}, "-2": {"nearest_atoms_Å": {"Se": [2.63, 2.64, 2.65, 2.65, 2.69, 2.69]}, "guest_off_its_site_Å": 0.1, "largest_move_of_a_host_atom_Å": 0.17, "the_cell's_moment_μB": 1, "moment_on_the_guest_μB": 0.0, "highest_filled_orbital": {"eV": 0.79, "percent_on_the_guest": 1}, "lowest_empty_orbital": {"eV": 1.09, "percent_on_the_guest": 1}}, "-3": {"nearest_atoms_Å": {"Se": [2.64, 2.65, 2.65, 2.65, 2.66, 2.66]}, "guest_off_its_site_Å": 0.04, "largest_move_of_a_host_atom_Å": 0.16, "the_cell's_moment_μB": 0, "highest_filled_orbital": {"eV": 1.03, "percent_on_the_guest": 1}, "lowest_empty_orbital": {"eV": 1.48, "percent_on_the_guest": 0}}}}, "HSE06": {"moments_and_shares": "Hirshfeld's and Voronoi's, in our DFT code", "nearest_atoms_of_the_replaced_atom_Å": {"Se": [2.52, 2.52, 2.52, 2.52, 2.52, 2.52]}, "by_charge": {"0": {"nearest_atoms_Å": {"Se": [2.65, 2.65, 2.65, 2.65, 2.68, 2.69]}, "guest_off_its_site_Å": 0.1, "largest_move_of_a_host_atom_Å": 0.19, "the_cell's_moment_μB": 1, "moment_on_the_guest_μB": 0.03, "highest_filled_orbital": {"eV": -0.07, "percent_on_the_guest": 3}, "lowest_empty_orbital": {"eV": 0.7, "percent_on_the_guest": 2}}, "-1": {"nearest_atoms_Å": {"Se": [2.65, 2.65, 2.65, 2.65, 2.66, 2.66]}, "guest_off_its_site_Å": 0.07, "largest_move_of_a_host_atom_Å": 0.18, "the_cell's_moment_μB": 2, "moment_on_the_guest_μB": 0.05, "highest_filled_orbital": {"eV": 0.38, "percent_on_the_guest": 3}, "lowest_empty_orbital": {"eV": 1.14, "percent_on_the_guest": 3}}, "-2": {"nearest_atoms_Å": {"Se": [2.62, 2.63, 2.64, 2.64, 2.68, 2.69]}, "guest_off_its_site_Å": 0.1, "largest_move_of_a_host_atom_Å": 0.17, "the_cell's_moment_μB": 1, "moment_on_the_guest_μB": 0.03, "highest_filled_orbital": {"eV": 0.83, "percent_on_the_guest": 3}, "lowest_empty_orbital": {"eV": 1.54, "percent_on_the_guest": 2}}, "-3": {"nearest_atoms_Å": {"Se": [2.64, 2.64, 2.64, 2.65, 2.65, 2.65]}, "guest_off_its_site_Å": 0.04, "largest_move_of_a_host_atom_Å": 0.16, "the_cell's_moment_μB": 0, "highest_filled_orbital": {"eV": 1.17, "percent_on_the_guest": 2}, "lowest_empty_orbital": {"eV": 1.88, "percent_on_the_guest": 0}}}}, "DD-RSH-CAM": {"moments_and_shares": "Hirshfeld's and Voronoi's, in our DFT code", "nearest_atoms_of_the_replaced_atom_Å": {"Se": [2.52, 2.52, 2.52, 2.52, 2.52, 2.52]}, "by_charge": {"0": {"nearest_atoms_Å": {"Se": [2.66, 2.66, 2.66, 2.66, 2.69, 2.69]}, "guest_off_its_site_Å": 0.1, "largest_move_of_a_host_atom_Å": 0.2, "the_cell's_moment_μB": 1, "moment_on_the_guest_μB": 0.03, "highest_filled_orbital": {"eV": -0.04, "percent_on_the_guest": 3}, "lowest_empty_orbital": {"eV": 0.73, "percent_on_the_guest": 2}}, "-1": {"nearest_atoms_Å": {"Se": [2.65, 2.65, 2.66, 2.66, 2.67, 2.67]}, "guest_off_its_site_Å": 0.07, "largest_move_of_a_host_atom_Å": 0.18, "the_cell's_moment_μB": 2, "moment_on_the_guest_μB": 0.05, "highest_filled_orbital": {"eV": 0.38, "percent_on_the_guest": 3}, "lowest_empty_orbital": {"eV": 1.14, "percent_on_the_guest": 3}}, "-2": {"nearest_atoms_Å": {"Se": [2.63, 2.64, 2.65, 2.65, 2.69, 2.69]}, "guest_off_its_site_Å": 0.1, "largest_move_of_a_host_atom_Å": 0.17, "the_cell's_moment_μB": 1, "moment_on_the_guest_μB": 0.03, "highest_filled_orbital": {"eV": 0.82, "percent_on_the_guest": 3}, "lowest_empty_orbital": {"eV": 1.52, "percent_on_the_guest": 2}}, "-3": {"nearest_atoms_Å": {"Se": [2.64, 2.65, 2.65, 2.65, 2.66, 2.66]}, "guest_off_its_site_Å": 0.04, "largest_move_of_a_host_atom_Å": 0.17, "the_cell's_moment_μB": 0, "highest_filled_orbital": {"eV": 1.1, "percent_on_the_guest": 2}, "lowest_empty_orbital": {"eV": 1.9, "percent_on_the_guest": 0}}}}}, "structure": {"host": {"relaxed_in": "r²SCAN+rVV10", "relaxed_by": "our DFT code", "cell": {"a": 3.3, "c": 13.151}, "sites": [["W", "2c", "1/3", "2/3", 0.25], ["Se", "4f", "1/3", "2/3", 0.6234]], "starting_structure": "a measured one from the Crystallography Open Database"}, "defect_in_r²SCAN+rVV10": {"supercell_vectors_Å": [[9.9, 0.0, 0.0], [4.95, 8.574, 0.0], [0.0, 0.0, 13.151]], "the_16_nearest_atoms_from_the_guest_by_charge_Å": {"0": [["Se", -0.11, 2.03, 1.7], ["Se", -0.11, 2.03, -1.7], ["Se", 1.71, -1.12, 1.7], ["Se", 1.71, -1.12, -1.7], ["Se", -1.82, -1.06, 1.67], ["Se", -1.82, -1.06, -1.67], ["W", 3.32, -0.1, 0.0], ["W", 1.58, 2.92, 0.0], ["W", -1.79, 2.98, 0.0], ["W", -3.48, -0.08, 0.0], ["W", 1.69, -3.05, 0.0], ["W", -1.8, -2.99, 0.0], ["Se", 3.21, 1.85, 1.63], ["Se", 3.21, 1.85, -1.63], ["Se", -3.36, 1.85, 1.65], ["Se", -3.36, 1.85, -1.65]], "-1, not settled": [["Se", -0.06, 2.03, 1.7], ["Se", -0.06, 2.03, -1.7], ["Se", 1.73, -1.08, -1.7], ["Se", 1.73, -1.08, 1.7], ["Se", -1.79, -1.05, 1.68], ["Se", -1.79, -1.05, -1.68], ["W", 1.6, 2.96, 0.0], ["W", 3.37, -0.11, 0.0], ["W", -1.73, 2.94, 0.0], ["W", 1.68, -2.99, 0.0], ["W", -3.46, -0.07, 0.0], ["W", -1.77, -2.99, 0.0], ["Se", 3.22, 1.85, 1.63], ["Se", 3.22, 1.85, -1.63], ["Se", -3.34, 1.86, 1.64], ["Se", -3.34, 1.87, -1.64]], "-2": [["Se", -0.11, 2.0, 1.71], ["Se", -0.11, 2.0, -1.71], ["Se", 1.69, -1.1, -1.71], ["Se", 1.69, -1.11, 1.71], ["Se", -1.83, -1.07, 1.66], ["Se", -1.83, -1.06, -1.67], ["W", 1.59, 2.9, 0.0], ["W", 3.3, -0.07, 0.0], ["W", -1.77, 2.92, 0.0], ["W", 1.67, -3.0, 0.0], ["W", -3.49, -0.06, 0.0], ["W", -1.81, -3.0, 0.0], ["Se", 3.21, 1.85, 1.64], ["Se", 3.21, 1.85, -1.65], ["Se", -0.08, -3.85, -1.65], ["Se", -0.08, -3.85, 1.64]], "-3": [["Se", -0.03, 2.02, 1.7], ["Se", 1.74, -1.06, -1.69], ["Se", -0.03, 2.03, -1.7], ["Se", 1.74, -1.06, 1.7], ["Se", -1.77, -1.04, -1.69], ["Se", -1.77, -1.04, 1.69], ["W", 1.63, 2.96, 0.0], ["W", -1.7, 2.93, 0.0], ["W", 3.39, -0.08, 0.0], ["W", 1.69, -2.96, 0.0], ["W", -3.44, -0.04, 0.0], ["W", -1.74, -2.98, 0.0], ["Se", 3.25, 1.87, 1.63], ["Se", 3.25, 1.87, -1.64], ["Se", -3.32, 1.89, 1.65], ["Se", -3.32, 1.89, -1.65]]}}}, "notes": {"on all the methods": ["Charges from +1 to −3 were calculated, in a supercell of 54 atoms whose images lie 9.9 Å apart. There, at one mean-value k-point, away from Γ, VASP relaxed 41 defect structures with PBEsol, and then, with r²SCAN+rVV10, the best at each charge that the defect held. A relaxation stops, often at its first step in the second functional, once it is predicted to gain under 4 meV more in the first or 8 meV in the second (16 after its first step), and that gain is counted. One that runs out of steps may have up to 50 meV left. The size correction (after Kumagai and Oba) uses a static permittivity of 6.4 to 14.6 by axis. That correction takes the crystal as uniform, and served for the search's comparisons of sites, structures and spins in PBEsol and r²SCAN+rVV10, and for relaxation energies. For the formation energies and levels it was then replaced, in each functional and supercell, by a like correction for a Gaussian charge in a stack of dielectric slabs, one for each layer, with 0.7 Å of vacuum between them and the same overall permittivities. That includes a dipole across the nearest gap between layers, whose size was matched to the far atoms' potentials. None of the tests against measurements used the slabs. Of the structures in PBEsol, 20 began from random distortions, at charges of +1, 0, −1, −2 and −3. Where PBEsol left other forms near the best there, the lowest few were relaxed in r²SCAN+rVV10 too. That stage found no clearly lower state that is counted.", "Only the nearest neighbours are listed, so longer bonds may be left out.", "Every value leaves out spin–orbit coupling, which in r²SCAN+rVV10 narrows the host's gap by 0.08 eV (7%).", "The host was relaxed with its symmetry kept. On a coarser k-mesh that both codes took, VASP's gap with the supercell's PAW files differs from our DFT code's in HSE06 by +0.019 eV (+1.3%), and in DD-RSH-CAM by +0.040 eV (+2.7%).", "DD-RSH-CAM's share of exact exchange comes from the electronic permittivity in r²SCAN, and wasn't made self-consistent. Fitted to the screening in the random-phase approximation on r²SCAN's bands, its inverse range is 1.36 Å⁻¹.", "The search can still miss a lower structure. In 91 settled defects of a random sample, twelve further random starting structures at each charge that they held lowered the least energy at some Fermi level by over 0.1 eV in 11, in r²SCAN's first supercell. The median of those falls was 0.4 eV (17% of the gap), and the largest 1.9 eV. Counting unstable charges too, 27 of 424 states fell by over 0.1 eV. This record's values include no such further random structures.", "To scale any error here, 0.1 eV is 6.7% of this crystal's gap in HSE06. The tests and other runs of ours that the methods' notes cite mostly used earlier builds of the programs."], "on r²SCAN+rVV10": ["Aligned by the mean electrostatic potential, HSE06's valence-band top lies 0.20 eV below r²SCAN+rVV10's, and its conduction-band bottom 0.18 eV above r²SCAN+rVV10's, whose gap is 1.12 eV with the supercell's settings. Unless it is said below, a deep level stays put while those edges move, so its depth changes by that edge's shift.", "With r²SCAN+rVV10, VASP also relaxed the states that are stable or nearly so in a larger supercell, of 114 atoms whose images lie 14.4 Å apart, and corrected them likewise. That changed their energies by +0.22 eV at +1, −0.05 eV at 0, −0.07 eV at −1, −0.15 eV at −2 and −0.32 eV at −3. In that cell they and the perfect crystal were last relaxed with four k-points in place of one, which by itself changed their energies by up to 0.03 eV. The results include those changes, while the structures and the relaxation that follows a capture are the first cell's. Any other charge takes the change of the nearest one that was repeated. Counting from the valence-band top, the first cell alone gave (+1/0) at 0.21 eV; (0/−1) at 0.63 eV; (−1/−2) at 1.09 eV. A still larger cell might move (−2/−3) by up to as much again, either way.", "No positive state was found to be stable in the gap (though the crossing (+1/0) lies only 0.07 eV inside the valence band).", "At a charge of −1, with two unpaired electrons and 76% of the atoms' spin on five W, it has 6 Se at 2.66 Å, where W had 6 Se at 2.53 Å. At a charge of 0, with one unpaired electron and 66% of the atoms' spin on two W, it has 6 Se at 2.65 to 2.69 Å, where W had 6 Se at 2.53 Å. At a charge of −2, with one unpaired electron and 68% of the atoms' spin on three W, it has 6 Se at 2.63 to 2.69 Å, where W had 6 Se at 2.53 Å. At a charge of −3, it has 6 Se at 2.65 Å, where W had 6 Se at 2.53 Å.", "At a charge of 0 the defect can capture an electron from the conduction-band bottom, which frees 0.89 eV. The atoms then move, by 1.6 amu^½ Å in mass-weighted distance, and give 0.07 eV to phonons, so the emission peaks at 0.82 eV. They relax too little within the cell for the phonons' energy to be told from noise, but by a classical estimate the band is 0.15 eV wide at half its height at 300 K. As it came, that energy is 17 meV, for a Huang–Rhys factor of 4.3, which is only for information. The two states' parabolas cross 2.2 eV up, which is the classical barrier to capture without light. Any error in HSE06's gap passes into these energies. With so little relaxation the barrier can't be told from noise either. In our tests of an earlier version of this method in GaN, emission peaks were 0.15 to 0.9 eV too low, or 4 to 26% of its gap.", "Each layer's mean position in its plane was held, since in a supercell one defect can make whole layers slide, as it couldn't in a large crystal. The spin isn't settled, since in the first supercell, with no unpaired electrons the charge of −1 lies only about 0.04 eV higher than with two. That near the conduction-band bottom, and at so high a charge, (−2/−3) may not lie in the gap at all, given the error of the correction for the cell's size.", "These further numbers aren't settled. At a charge of −2 the search for a trapped hole found one that is bound by 1.21 eV, but only 19% of it lies on its leading atom. The distortion that traps the hole costs 0.08 eV, so that its light would peak at 0.22 eV.", "The level (−2/−3) lies inside r²SCAN's own conduction band, and would leave the gap if it moved with that edge to HSE06's.", "The chemical potentials rest on energies at 0 K in r²SCAN+rVV10, by our DFT code, of the elements, the host and any competing phases, each relaxed within its symmetry and searched for lower magnetic states in small cells. Those phases were picked from lists of known and predicted crystals by earlier calculations and learned potentials' estimates, so one may have been missed. Unmeasured cells that seem to be only the host with a little of the guest weren't counted."], "on HSE06": ["Our DFT code then relaxed the perfect cell and seven of the defect's structures in HSE06, on the same lattice but without dispersion forces. The perfect cell's atoms moved by up to 0.01 Å, which gained 0.03 eV, and the defect's structures were given the same moves beforehand. The valence-band top and the gap of 1.51 eV are HSE06's by our DFT code for the crystal's own cell, whose atoms were relaxed likewise, but on a k-mesh and with its symmetry kept. That widened the gap by 0.01 eV.", "At each structure's end our DFT code searched for a lower electronic state, with the net spin free. The atoms were held in that search, so it can miss a state that is lower only once they have moved. For the states that count it found none more than 0.03 eV lower.", "With r²SCAN+rVV10, VASP also relaxed the states that are stable or nearly so in a larger supercell, of 114 atoms whose images lie 14.4 Å apart, and corrected them likewise. That changed their energies by +0.22 eV at +1, −0.05 eV at 0, −0.07 eV at −1, −0.15 eV at −2 and −0.32 eV at −3. In that cell they and the perfect crystal were last relaxed with four k-points in place of one, which by itself changed their energies by up to 0.03 eV. HSE06 wasn't run in that cell, and its energies at those charges are given the same changes. A still larger cell might move a level by up to as much again, either way. Any other charge takes the change of the nearest one that was repeated.", "As the Fermi level rises through the gap, the defect's charge goes from 0 to −1, then −2, then −3. (0/−1) lies 0.55 eV above the valence-band top and 0.96 eV below the conduction-band bottom. (−1/−2) lies 0.96 eV above the valence-band top and 0.55 eV below the conduction-band bottom. (−2/−3) lies 1.33 eV above the valence-band top and 0.18 eV below the conduction-band bottom. No positive state was found to be stable in the gap (though the crossing (+1/0) lies only 0.12 eV inside the valence band).", "Counting from the valence-band top, the study from r²SCAN+rVV10's energies, in HSE06's gap of 1.50 eV on r²SCAN's structure, has (0/−1) at 0.61 eV; (−1/−2) at 1.00 eV; (−2/−3) at 1.36 eV.", "At a charge of −1, with two unpaired electrons and 64% of the atoms' spin on five W, it has 6 Se at 2.65 Å, where W had 6 Se at 2.52 Å. At a charge of 0, with one unpaired electron and 57% of the atoms' spin on three W, it has 6 Se at 2.65 to 2.69 Å, where W had 6 Se at 2.52 Å. At a charge of −2, with one unpaired electron and 61% of the atoms' spin on three W, it has 6 Se at 2.62 to 2.69 Å, where W had 6 Se at 2.52 Å. At a charge of −3, it has 6 Se at 2.65 Å, where W had 6 Se at 2.52 Å.", "The defect's own relaxation in HSE06 gained 0.01 eV at +1, 0.01 eV at 0, 0.01 eV at −1, 0.01 eV at −2 and 0.01 eV at −3.", "At a charge of 0 the defect can capture an electron from the conduction-band bottom, which frees 0.96 eV. The atoms then move, by 1.7 amu^½ Å in mass-weighted distance, and give 0.08 eV to phonons, so the emission peaks at 0.88 eV. By the forces that set off that motion, the phonons' mean energy is 17 meV, and so the Huang–Rhys factor is 4.7. That makes the band 0.09 eV wide at half its height in the cold, and 0.16 eV at 300 K. The two states' parabolas cross 2.3 eV up, which is the classical barrier to capture without light. Any error in HSE06's gap passes into these energies. Stiff modes rule the phonons' mean energy, so the Huang–Rhys factor is a lower bound. This hybrid's light, as it's calculated here, wasn't checked against measurement.", "Each layer's mean position in its plane was held, since in a supercell one defect can make whole layers slide, as it couldn't in a large crystal. That near the conduction-band bottom, and at so high a charge, (−2/−3) may not lie in the gap at all, given the error of the correction for the cell's size."], "on DD-RSH-CAM": ["Our DFT code then relaxed the perfect cell and seven of the defect's structures in DD-RSH-CAM, on the same lattice but without dispersion forces. The perfect cell's atoms moved by up to 0.01 Å, which gained 0.02 eV, and the defect's structures were given the same moves beforehand. The valence-band top and the gap of 1.51 eV are DD-RSH-CAM's by our DFT code for the crystal's own cell, whose atoms were relaxed likewise, but on a k-mesh and with its symmetry kept. That widened the gap by 0.01 eV. DD-RSH-CAM's share of exact exchange falls from 100% at short range to 8% at long range, which is the inverse of the crystal's electronic permittivity, and is half way between at 0.4 Å. Where a band edge is made of d levels whose shell isn't full, DD-RSH-CAM's gap can be far too wide: by 1 to 3 eV in the monoxides from MnO to NiO (Liu et al., 2020, J. Phys.: Condens. Matter 32, 015502). In our tests it is 0.7 eV too wide in TiO₂, whose shell is empty, and in LiCoO₂, whose cobalt has no moment, it is 6.5 eV where HSE06 gives 4.2.", "At each structure's end our DFT code searched for a lower electronic state, with the net spin free. The atoms were held in that search, so it can miss a state that is lower only once they have moved. For the states that count it found none more than 0.03 eV lower.", "With r²SCAN+rVV10, VASP also relaxed the states that are stable or nearly so in a larger supercell, of 114 atoms whose images lie 14.4 Å apart, and corrected them likewise. That changed their energies by +0.22 eV at +1, −0.05 eV at 0, −0.07 eV at −1, −0.15 eV at −2 and −0.32 eV at −3. In that cell they and the perfect crystal were last relaxed with four k-points in place of one, which by itself changed their energies by up to 0.03 eV. DD-RSH-CAM wasn't run in that cell, and its energies at those charges are given the same changes. A still larger cell might move a level by up to as much again, either way. Any other charge takes the change of the nearest one that was repeated.", "As the Fermi level rises through the gap, the defect's charge goes from 0 to −1, then −2, then −3. (0/−1) lies 0.57 eV above the valence-band top and 0.94 eV below the conduction-band bottom. (−1/−2) lies 0.98 eV above the valence-band top and 0.53 eV below the conduction-band bottom. (−2/−3) lies 1.34 eV above the valence-band top and 0.17 eV below the conduction-band bottom. No positive state was found to be stable in the gap (though the crossing (+1/0) lies only 0.09 eV inside the valence band).", "Counting from the valence-band top, the study from r²SCAN+rVV10's energies, in HSE06's gap of 1.5 eV, has (0/−1) at 0.61 eV; (−1/−2) at 1.00 eV; (−2/−3) at 1.36 eV. That puts (0/−1) 0.89 eV, (−1/−2) 0.50 eV and (−2/−3) 0.15 eV below HSE06's conduction-band bottom.", "At a charge of −1, with two unpaired electrons and 58% of the atoms' spin on four W, it has 6 Se at 2.66 Å, where W had 6 Se at 2.52 Å. At a charge of 0, with one unpaired electron and 60% of the atoms' spin on three W, it has 6 Se at 2.66 to 2.69 Å, where W had 6 Se at 2.52 Å. At a charge of −2, with one unpaired electron and 61% of the atoms' spin on three W, it has 6 Se at 2.63 to 2.69 Å, where W had 6 Se at 2.52 Å. At a charge of −3, it has 6 Se at 2.65 Å, where W had 6 Se at 2.52 Å.", "The defect's own relaxation in DD-RSH-CAM gained 0.01 eV at +1, 0.01 eV at 0, 0.01 eV at −1, 0.01 eV at −2 and 0.01 eV at −3.", "At a charge of 0 the defect can capture an electron from the conduction-band bottom, which frees 0.94 eV. The atoms then move, by 1.7 amu^½ Å in mass-weighted distance, and give 0.08 eV to phonons, so the emission peaks at 0.85 eV. They relax too little within the cell for the phonons' energy to be told from noise, but by a classical estimate the band is 0.15 eV wide at half its height at 300 K. As it came, that energy is 17 meV, for a Huang–Rhys factor of 4.8, which is only for information. The two states' parabolas cross 2.2 eV up, which is the classical barrier to capture without light. Any error in DD-RSH-CAM's gap passes into these energies. With so little relaxation the barrier can't be told from noise either. This hybrid's light, as it's calculated here, wasn't checked against measurement.", "Each layer's mean position in its plane was held, since in a supercell one defect can make whole layers slide, as it couldn't in a large crystal. That near the conduction-band bottom, and at so high a charge, (−2/−3) may not lie in the gap at all, given the error of the correction for the cell's size."]}, "run_times": ["HSE06 single point, with a search for lower states, in our DFT code, 2 runs (54 atoms): 301 to 348 s each on 8 vCPUs (AMD EPYC).", "HSE06 relaxation, with a search for lower states, in our DFT code, 3 runs (54 atoms): 198 to 1,140 s each on 8 vCPUs (AMD EPYC).", "HSE06 band edges of the host in our DFT code (6 atoms): 7 s on 16 vCPUs (AMD EPYC).", "HSE06 relaxation of the host's own cell in our DFT code (6 atoms): 26 s on 8 vCPUs (Intel Xeon).", "HSE06 band edges of the host in our DFT code (6 atoms): 41 s on 8 vCPUs (Intel Xeon).", "HSE06 relaxation, with a search for lower states, in our DFT code, 5 runs (54 atoms): 19 to 41 s each on one H200.", "DD-RSH-CAM single point, with a search for lower states, in our DFT code, 2 runs (54 atoms): 548 to 644 s each on 8 vCPUs (AMD EPYC).", "DD-RSH-CAM relaxation, with a search for lower states, in our DFT code, 2 runs (54 atoms): 205 to 1,746 s each on 8 vCPUs (AMD EPYC, Intel Xeon).", "DD-RSH-CAM band edges of the host in our DFT code (6 atoms): 7 s on 16 vCPUs (AMD EPYC).", "DD-RSH-CAM relaxation of the host's own cell in our DFT code (6 atoms): 17 s on 8 vCPUs (Intel Xeon).", "DD-RSH-CAM band edges of the host in our DFT code (6 atoms): 17 s on 8 vCPUs (AMD EPYC).", "DD-RSH-CAM relaxation, with a search for lower states, in our DFT code, 6 runs (54 atoms): 25 to 57 s each on one H200.", "HSE06 single point of a reference in our DFT code, 2 runs (1 atoms): 14 to 15 s each on 8 vCPUs (AMD EPYC).", "r²SCAN+rVV10 single point, with a search for lower states, in our DFT code, 5 runs (54 atoms): 138 to 326 s each on 8 vCPUs (AMD EPYC, Intel Xeon).", "r²SCAN+rVV10 single point of a reference in our DFT code, 2 runs (1 atoms): 3 s each on 8 vCPUs (AMD EPYC).", "G₀W₀ of the host in our DFT code (6 atoms): 12 s on 16 vCPUs (AMD EPYC).", "G₀W₀ of a doped supercell in our DFT code (54 atoms): 98 s on 16 vCPUs (AMD EPYC)."]}